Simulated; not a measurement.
{"formula": "K2Tl2OsO6", "space_group": "C2/m", "property": "Bader charges", "method": {"name": "r²SCAN, with Bader's analysis of the density", "program": "our DFT code", "known_error": "In our tests on over 100 crystals, our DFT code's and VASP's mean charges of an element differed by 0.01 e in the median, and by about 0.3 e at most, in perchlorates, where our DFT code's match a calculation with all the electrons."}, "notes": ["Sites are numbered by element in the order of the structure's list, and are given only where an element's atoms differ by 0.05 e or more.", "A Bader charge is not an oxidation state: in a salt it's usually smaller, and in an alloy it also counts how the atoms share the space.", "Our own script averages the atoms' charges, and gives any maximum of the density on a bond between two like atoms of a non-metal or metalloid to those atoms.", "The values leave out spin–orbit coupling."], "values": {"mean_charges_e": {"K": 0.86, "Tl": 0.82, "Os": 2.86, "O": -1.03}, "charges_of_unlike_sites_e": {"O1": -1.09, "O2": -1.01}, "mean_basin_volumes_Å3": {"K": 19.0, "Tl": 29.0, "Os": 9.1, "O": 15.1}}, "structure": {"cell": {"a": 6.536, "b": 10.741, "c": 6.057, "beta": 105.24}, "sites": [["K", "4g", 0, 0.3446, 0], ["Tl", "4h", 0, 0.1624, 0.5], ["Os", "2a", 0, 0, 0], ["O", "4i", 0.1673, 0, 0.7818], ["O", "8j", 0.1699, 0.1217, 0.1689]], "relaxed_in": "r²SCAN", "starting_structure": "a calculated one from the Alexandria database"}, "ground_state": {"method": "r²SCAN", "program": "our DFT code", "energy_above_hull_meV_per_atom": 36, "magnetic_order": "none"}, "notes_on_the_results": {"notes": ["The basins leave out 4% of the cell, where the density is under 0.001 electrons per bohr³.", "The remaining notes are on the crystal's structure and ground state.", "At its size, the gap in r²SCAN is typically 20 to 40% too narrow, by our tests, and can be under half the real one."]}, "run_times": {"this_property": ["Our DFT code, r²SCAN single point with Bader charges (11 atoms, 192 k-points): 45 s on 4 vCPUs (Intel Xeon)."]}}